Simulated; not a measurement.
{"formula": "Ti2Mn2Fe2GaAl", "space_group": "P-4m2", "property": "magnetic ground state among collinear orders", "method": {"name": "r²SCAN", "program": "dft", "known_error": "On metals of V to Ni other than oxides and halides in our tests, it told rightly whether a magnet has a net moment or is an antiferromagnet in 82 of 96, made strong magnets' net moments 14% too large on average, and gave moments to 13 of 22 that have no magnetic order. Its competing phases and elements may have used any of our builds. Put on one zero, their energies agreed within 0.13 meV per atom in nine of ten, but about one magnetic run in fifty ended in another state."}, "notes": ["The moments are spins alone, and a site's is that within a sphere whose radius is about 0.4 of its atom's shortest bond.", "A label such as Ti1 counts that element's sites, in the structure's order.", "The polarisation is averaged over about 0.1 eV.", "Moments that are too large can reverse the polarisation's sign, as they do in iron.", "r²SCAN puts the magnetic metals Cr, Fe and Co too low in energy beside many of their compounds, so one that has been made can seem unstable, most of all where that element is among its competing phases.", "In our tests r²SCAN made most magnetic metals' net moments too large, a few by over half. A weak moment can be several times too large, and even a large one may not be real."], "caution": "Some of these results are doubtful; see the notes after them.", "values": {"magnetic_order": "ferrimagnetic", "kind_of_order_is_decided_in_this_method": true, "net_moment_μB_per_formula_unit": 8.31, "magnetisation_T": 0.88, "site_moments_μB": {"Ti1": -1.04, "Ti2": -1.01, "Mn": 3.29, "Fe": 2.38, "Ga": -0.06, "Al": -0.08}, "spin_polarisation_at_fermi_level_percent": 1, "list_of_orders": [{"order": "parallel spins on Mn and Fe with Ti1 and Ti2 opposed", "energy_meV_per_magnetic_atom": 0}, {"order": "spins opposed in 1/6 of the Fe–Mn pairs at 3.01 Å and half of the Mn–Mn pairs at 7.38 Å", "energy_meV_per_magnetic_atom": 72}, {"order": "spins opposed in 1/3 of the Fe–Mn pairs at 3.01 Å and all of the Mn–Mn pairs at 7.38 Å", "energy_meV_per_magnetic_atom": 135}]}, "structure": {"cell": {"a": 4.258, "c": 6.047}, "sites": [["Ti", "1a", 0, 0, 0], ["Ti", "1c", 0.5, 0.5, 0.5], ["Mn", "2g", 0, 0.5, 0.25], ["Fe", "2g", 0, 0.5, 0.7492], ["Ga", "1b", 0.5, 0.5, 0], ["Al", "1d", 0, 0, 0.5]], "relaxed_in": "r²SCAN", "starting_structure": "a calculated one from the Open Quantum Materials Database"}, "ground_state": {"method": "r²SCAN", "program": "dft", "energy_above_hull_meV_per_atom": 27}, "notes_on_the_results": {"notes": ["By their coarse meshes of k-points, the list's energies can be several meV off.", "This is the lowest state found from 18 collinear starts. The list's distances and energies, per Mn or Fe atom, are from rougher runs with fewer k-points, on the structure relaxed from parallel spins. With the two compared states relaxed and with the full k-points, the best other state of short period whose large spins aren't parallel (spins opposed in 1/3 of the Fe–Mn pairs at 3.01 Å and all of Mn–Mn at 7.38 Å) lies 133 meV per Mn or Fe atom higher. An order that turns over less often, as with two layers up and two down, or unevenly, as with one spin in four, lies closer to parallel spins, at +68 meV per Mn or Fe atom with the full k-points, but isn't counted as the best other state. At least one more order whose period is longer than the shortest in its direction lies closer too, and isn't counted either. The list leaves out further states, from +79 up."]}}